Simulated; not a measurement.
{"film": "amorphous SiOCN with 11% H", "gas": "H₂", "bond": "Si–C", "reaction": "Si–C + H₂ → Si–H + H–C", "method": "Plane-wave PAW DFT in VASP 6.6.1, at Γ, in fixed periodic cells with one molecule and no spin. The learned potential PET-MAD, with D3(BJ), proposed paths from each bond's roomiest sides, chose the bonds that DFT repeats, and chose the optimiser's steps. r²SCAN+rVV10 converged every minimum and saddle on its own forces at 400 eV, and relaxed down both sides of each saddle. Vibrations, and the energies that an outcome or a doubt quotes, are also at those settings. The other energies are single points at those structures, at 600 eV and with harder PAW datasets for most non-metals, in r²SCAN+rVV10, r²SCAN, rev-vdW-DF2 and PBE0-D3(BJ), of which the last three may prefer other structures. The top and the products were also tried as a triplet and with opposed spins, in r²SCAN+rVV10.", "cells": "The film is modelled by 5 periodic cells, with no surface, which were chosen from 12 for a low energy and a wide gap. Each was built from chosen groups, with no dangling bond, by Wooten, Winer and Weaire's bond switching on our own rough springs, at a chosen 2.25 g/cm³, so its chemistry is assumed, and a deposited film has more defects. The learned potential PET-MAD-S 1.6 then relaxed each, with or without a brief anneal, and kept whichever of 40 or more local disturbances lowered it, and r²SCAN+rVV10 relaxed it to zero stress. This record uses 3 of them, with their atoms relaxed again in VASP.", "atoms_in_a_cell": {"Si": 40, "O": 40, "N": 18, "C": 10, "H": 14}, "check_against_measurements": "These reactions missed our check against the literature, which is thin, and covers only H₂O and H₂ at Si–O, Ge–O, Si–Si and Si–N. With zero-point energies, r²SCAN+rVV10's lowest energies of reaction were 0.5 to 1.6 eV under four measured enthalpies, in silica, a sodium silicate and amorphous silicon, with one sign right. That mean error of 1.1 eV, or 530% of their size, misses both our first mark of 35% and the looser 0.3 eV that replaced it. Looking afterwards, we found each measured value between our lowest and typical ones, so these quickly made cells' most strained bonds are probably weaker than those that such measurements see. Only two of three measured orders were right, as H₂ came out harder to free from silicon than from its nitride. Two barriers met their mark of 25% on average, which says little: H₂'s release from silicon was 36% too high, and SiO₂'s typical barrier for H₂O matched a value that a model only extrapolates from the growth of cracks.", "known_errors": "In 14 such reactions of small molecules, all four functionals put the top too low against CCSD(T), by 0.16 to 0.23 eV on average (12 to 18%). So their agreement doesn't bound the error, and a rate may be 10³ to 10⁴ times too high at 25 °C, though tunnelling would raise the true one. Their energies of reaction were 0.03 to 0.05 eV off (4 to 8%). At 26 bonds in films, none of them a sulphide or selenide, our second DFT code agreed in r²SCAN+rVV10 to about 0.01 eV (1 to 2%). So did a 2×2×2 mesh, but for In₂O₃ and silicon's Si–Si, where it was 0.05 to 0.08 eV higher (3 to 13%). The search can miss the molecule's lowest pose near a bond, which leaves a barrier too low. The rest is by the learned potential. In a cell twice as wide, tops moved by 0.05 eV on average (3%) and products by 0.08 eV (13%), mostly down. The choice of random bonds leaves a typical value unsure by about 0.2 eV (11% of a top, and 27% of an energy of reaction), and a lowest value depends on these cells' few most strained bonds. In eight cases of silicon's compounds with no metal, a search with twice the effort moved no lowest or median top or energy of reaction by over 0.07 eV (7% of their mean size).", "definitions": "The molecule H–Y splits across one of the film's bonds M–X, to give M–Y and X–H. Here M is Si, X is C, and Y is the molecule's other H. Energies over the free gas include the strain of making room in a cell of fixed volume, which a surface would spare, and which can outweigh the bonds' own energies in a dense film or for a large molecule. The molecule reacts alone, inside the film. A second molecule, a surface, a charge or a radical can lower the barrier greatly. Other reactions, as where H goes to an atom that isn't bonded to M, weren't searched, and may be easier or end lower. These products too may lie lower once they have moved further apart. The top is the path's highest saddle, and the barrier counts from the lowest minimum found before it, which is usually the intact molecule near the bond or bound to M. Its way through the film to that minimum isn't included, and may be the slower step. The potential also proposed other forms of the molecule and of the products near the path's two ends, and the ways between those and the path weren't followed. The energy of reaction is that of the products' lowest form found. Where the film relaxed lower once the gas was taken away, energies count from that. Rates are for one bond, by harmonic transition-state theory, with no tunnelling or back reaction. Only the molecule, M, X and X's own H vibrate, none more softly than 60 cm⁻¹. A prefactor goes with the barrier as given, and so holds the zero-point term. The rate at 1 bar is the rate once there times the chance that a molecule is there, in equilibrium with an ideal gas, and free energies have each gas at 1 bar. The film needn't last at these temperatures.", "search": "The cells have 90 such bonds. The potential searched 24 at random, and 24 more whose tops or products were their cell's lowest in a quicker look at the rest. At the random ones it found a saddle at 23 and products that didn't last at 1. Those counts aren't DFT's. At each bond with a barrier the potential then tried eight more poses of the intact molecule, and any in which the film had moved far or settled was passed over. DFT relaxed the lowest if it looked likely to add at least 0.08 eV and a tenth to the barrier, beyond any lasting change of the film at the path's start. ", "summary_eV": {"the lowest top over the free gas": {"r²SCAN+rVV10": 1.67, "r²SCAN": 1.77, "rev-vdW-DF2": 1.83, "PBE0-D3(BJ)": 1.62}, "the barrier at the bond with the lowest top": {"r²SCAN+rVV10": 1.8, "r²SCAN": 1.79, "rev-vdW-DF2": 1.95, "PBE0-D3(BJ)": 1.78}, "the lowest energy of reaction": {"r²SCAN+rVV10": -2.11, "r²SCAN": -2.05, "rev-vdW-DF2": -1.68, "PBE0-D3(BJ)": -2.35}, "a typical top over the free gas": {"r²SCAN+rVV10": 3.04, "r²SCAN": 3.14, "rev-vdW-DF2": 3.05, "PBE0-D3(BJ)": 2.99, "note": "It's over 3 bonds."}, "a typical barrier": {"r²SCAN+rVV10": 2.85, "r²SCAN": 2.85, "rev-vdW-DF2": 2.86, "PBE0-D3(BJ)": 2.83, "note": "It's over 3 bonds."}, "a typical energy of reaction": {"r²SCAN+rVV10": 1.16, "r²SCAN": 1.25, "rev-vdW-DF2": 1.2, "PBE0-D3(BJ)": 1.1, "note": "It's over 3 bonds."}}, "methods_agree_on": {"the sign of the lowest energy of reaction": true, "the sign of a typical energy of reaction": true, "the order of the bonds' tops": true, "the order of their energies of reaction": true}, "bonds": [{"cell": 1, "atoms_M_and_X": [8, 108], "chosen_for": "being typical", "outcome": "The path has one saddle.", "over_the_free_gas_and_the_bare_film_eV": {"before the top": {"r²SCAN+rVV10": -0.13, "r²SCAN": -0.04, "rev-vdW-DF2": -0.15, "PBE0-D3(BJ)": -0.16}, "top": {"r²SCAN+rVV10": 3.24, "r²SCAN": 3.33, "rev-vdW-DF2": 3.27, "PBE0-D3(BJ)": 3.18}, "products": {"r²SCAN+rVV10": 1.63, "r²SCAN": 1.73, "rev-vdW-DF2": 1.64, "PBE0-D3(BJ)": 1.53}}, "barrier_eV": {"r²SCAN+rVV10": 3.36, "r²SCAN": 3.38, "rev-vdW-DF2": 3.43, "PBE0-D3(BJ)": 3.33}, "r²SCAN+rVV10": {"zero-point_energies_to_add_eV": {"before the top": 0.04, "top": 0.19, "products": 0.33}, "top's_imaginary_wavenumber_with_the_rest_of_the_film_held_per_cm": 696, "bare_film": {"M's_neighbours_Å": "O 1.64, N 1.71, N 1.78, C 1.84", "X's_neighbours_Å": "H 1.09, H 1.09, Si 1.84, Si 1.85", "angles_at_X_from_M_degrees": [106, 113, 114], "distances_Å": {"M–X": 1.84}, "Bader_charges": {"M": 3.07, "X": -1.51}, "gap_at_Γ_eV": {"r²SCAN+rVV10": 4.89, "PBE0-D3(BJ)": 6.67}}, "before the top": {"distances_Å": {"M–X": 1.84, "M–Y": 5.56, "Y–H": 0.75, "X–H": 5.42}, "Bader_charges": {"M": 3.07, "X": -1.52, "Y": -0.01, "H": 0.02}, "Y's_neighbours_Å": "H 0.75", "gap_at_Γ_eV": {"r²SCAN+rVV10": 4.94, "PBE0-D3(BJ)": 6.73}}, "top": {"distances_Å": {"M–X": 2.19, "M–Y": 1.61, "Y–H": 1.27, "X–H": 1.19}, "Bader_charges": {"M": 3.1, "X": -1.14, "Y": -0.62, "H": 0.12}, "other_bonds_changed": {"made": {"Si(M)–H(H)": 1}}, "gap_at_Γ_eV": {"r²SCAN+rVV10": 4.35, "PBE0-D3(BJ)": 6.01}}, "products": {"distances_Å": {"M–X": 2.77, "M–Y": 1.46, "Y–H": 2.28, "X–H": 1.08}, "Bader_charges": {"M": 3.04, "X": -0.71, "Y": -0.66, "H": 0.0}, "Y's_neighbours_Å": "Si 1.46", "gap_at_Γ_eV": {"r²SCAN+rVV10": 4.81, "PBE0-D3(BJ)": 6.59}}, "atoms_about_M_at_the_top_Å": "Si(M) 0.00 0.00 0.00; H(Y) -0.23 1.59 -0.16; H(H) 0.76 1.19 -0.85; O 0.56 -1.57 -0.18; N 0.66 0.34 1.55; N -1.71 -0.16 -0.33; C(X) 1.22 0.54 -1.73; H 0.38 0.76 -2.41; Si -2.49 1.26 0.28; Si 0.12 -2.69 -1.26; H 1.94 1.36 -1.86; Si 1.65 1.74 1.84; O -1.81 1.92 1.58; Si 2.00 -0.90 -2.54; O 2.06 2.69 0.56; N 0.80 -2.14 -2.75; O -2.65 2.40 -0.83; O 1.46 2.20 -3.77; N 2.42 -0.31 -4.11", "rates": {"25 °C": {"log10_prefactor_per_s": 8.3, "log10_rate_once_there_per_s": -48.6, "log10_rate_at_1_bar_per_s": -50.4, "its_range_over_the_methods": [-52.0, -49.4], "free_energy_of_reaction_eV": 2.27}, "400 °C": {"log10_prefactor_per_s": 8.8, "log10_rate_once_there_per_s": -16.4, "log10_rate_at_1_bar_per_s": -18.9, "its_range_over_the_methods": [-19.6, -18.4], "free_energy_of_reaction_eV": 2.78}, "900 °C": {"log10_prefactor_per_s": 8.7, "log10_rate_once_there_per_s": -5.7, "log10_rate_at_1_bar_per_s": -8.2, "its_range_over_the_methods": [-8.6, -8.0], "free_energy_of_reaction_eV": 3.49}}}}, {"cell": 1, "atoms_M_and_X": [33, 95], "chosen_for": "being typical", "outcome": "The path has one saddle.", "over_the_free_gas_and_the_bare_film_eV": {"before the top": {"r²SCAN+rVV10": -0.14, "r²SCAN": -0.05, "rev-vdW-DF2": -0.16, "PBE0-D3(BJ)": -0.16}, "top": {"r²SCAN+rVV10": 3.12, "r²SCAN": 3.23, "rev-vdW-DF2": 3.09, "PBE0-D3(BJ)": 3.1}, "products": {"r²SCAN+rVV10": 0.69, "r²SCAN": 0.77, "rev-vdW-DF2": 0.7, "PBE0-D3(BJ)": 0.69}}, "barrier_eV": {"r²SCAN+rVV10": 3.26, "r²SCAN": 3.28, "rev-vdW-DF2": 3.25, "PBE0-D3(BJ)": 3.26}, "r²SCAN+rVV10": {"zero-point_energies_to_add_eV": {"before the top": 0.04, "top": 0.16, "products": 0.25}, "top's_imaginary_wavenumber_with_the_rest_of_the_film_held_per_cm": 387, "bare_film": {"M's_neighbours_Å": "O 1.66, N 1.74, C 1.83, C 1.91", "X's_neighbours_Å": "Si 1.81, Si 1.83, Si 1.86, Si 1.88", "angles_at_X_from_M_degrees": [105, 107, 117], "distances_Å": {"M–X": 1.83}, "Bader_charges": {"M": 2.99, "X": -2.84}, "gap_at_Γ_eV": {"r²SCAN+rVV10": 4.89, "PBE0-D3(BJ)": 6.67}}, "before the top": {"distances_Å": {"M–X": 1.84, "M–Y": 4.35, "Y–H": 0.75, "X–H": 5.52}, "Bader_charges": {"M": 2.99, "X": -2.84, "Y": -0.01, "H": 0.01}, "Y's_neighbours_Å": "H 0.75", "gap_at_Γ_eV": {"r²SCAN+rVV10": 4.94, "PBE0-D3(BJ)": 6.73}}, "top": {"distances_Å": {"M–X": 2.14, "M–Y": 1.57, "Y–H": 1.32, "X–H": 1.23}, "Bader_charges": {"M": 2.95, "X": -2.37, "Y": -0.59, "H": 0.09}, "other_bonds_changed": {"made": {"Si(M)–H(H)": 1}}, "gap_at_Γ_eV": {"r²SCAN+rVV10": 4.44, "PBE0-D3(BJ)": 6.08}}, "products": {"distances_Å": {"M–X": 3.03, "M–Y": 1.48, "Y–H": 3.57, "X–H": 1.08}, "Bader_charges": {"M": 2.93, "X": -2.17, "Y": -0.66, "H": 0.04}, "Y's_neighbours_Å": "Si 1.48", "gap_at_Γ_eV": {"r²SCAN+rVV10": 4.96, "PBE0-D3(BJ)": 6.75}}, "atoms_about_M_at_the_top_Å": "Si(M) 0.00 0.00 0.00; H(Y) 1.13 -0.24 -1.07; H(H) 0.65 0.99 -1.10; O -1.10 0.43 1.21; N 1.36 0.17 1.13; C -1.04 -1.07 -1.28; C(X) -0.12 1.94 -0.89; H 2.24 -0.14 0.72; H -0.57 -2.06 -1.26; H -2.10 -1.20 -1.01; Si -1.77 1.92 -1.70; O -2.89 1.17 -0.80; Si -0.47 3.16 0.55; Si -0.95 -0.50 -3.12; O 0.66 2.87 1.64; Si 1.22 2.65 -2.05; O 2.29 1.44 -2.33; O 0.55 0.05 -3.54; O 0.37 3.00 -3.41; N -2.09 3.61 -1.93; N -0.28 4.71 -0.20", "rates": {"25 °C": {"log10_prefactor_per_s": 8.9, "log10_rate_once_there_per_s": -46.2, "log10_rate_at_1_bar_per_s": -47.9, "its_range_over_the_methods": [-49.7, -47.3], "free_energy_of_reaction_eV": 1.26}, "400 °C": {"log10_prefactor_per_s": 9.2, "log10_rate_once_there_per_s": -15.2, "log10_rate_at_1_bar_per_s": -17.7, "its_range_over_the_methods": [-18.5, -17.4], "free_energy_of_reaction_eV": 1.76}, "900 °C": {"log10_prefactor_per_s": 9.1, "log10_rate_once_there_per_s": -4.9, "log10_rate_at_1_bar_per_s": -7.5, "its_range_over_the_methods": [-7.9, -7.3], "free_energy_of_reaction_eV": 2.43}}}}, {"cell": 2, "atoms_M_and_X": [39, 95], "chosen_for": "being typical", "outcome": "The path has one saddle. The barrier counts from another minimum of the molecule's, which lies 0.95 eV under the path's start. The products' lowest form is 0.60 eV under the path's own end.", "over_the_free_gas_and_the_bare_film_eV": {"before the top": {"r²SCAN+rVV10": 0.85, "r²SCAN": 0.96, "rev-vdW-DF2": 0.88, "PBE0-D3(BJ)": 0.8}, "top": {"r²SCAN+rVV10": 2.77, "r²SCAN": 2.86, "rev-vdW-DF2": 2.78, "PBE0-D3(BJ)": 2.7}, "products": {"r²SCAN+rVV10": 1.15, "r²SCAN": 1.23, "rev-vdW-DF2": 1.25, "PBE0-D3(BJ)": 1.07}}, "barrier_eV": {"r²SCAN+rVV10": 1.92, "r²SCAN": 1.91, "rev-vdW-DF2": 1.9, "PBE0-D3(BJ)": 1.9}, "r²SCAN+rVV10": {"zero-point_energies_to_add_eV": {"before the top": 0.19, "top": 0.16, "products": 0.31}, "top's_imaginary_wavenumber_with_the_rest_of_the_film_held_per_cm": 1044, "bare_film": {"M's_neighbours_Å": "O 1.66, N 1.80, C 1.93, C 1.96", "X's_neighbours_Å": "Si 1.85, Si 1.88, Si 1.91, Si 1.93", "angles_at_X_from_M_degrees": [102, 107, 113], "distances_Å": {"M–X": 1.93}, "Bader_charges": {"M": 2.89, "X": -2.77}, "gap_at_Γ_eV": {"r²SCAN+rVV10": 4.34, "PBE0-D3(BJ)": 6.04}}, "before the top": {"distances_Å": {"M–X": 1.92, "M–Y": 3.7, "Y–H": 0.74, "X–H": 3.24}, "Bader_charges": {"M": 2.89, "X": -2.76, "Y": -0.03, "H": 0.0}, "Y's_neighbours_Å": "H 0.74", "gap_at_Γ_eV": {"r²SCAN+rVV10": 4.33, "PBE0-D3(BJ)": 6.01}}, "top": {"distances_Å": {"M–X": 2.27, "M–Y": 1.61, "Y–H": 1.06, "X–H": 1.38}, "Bader_charges": {"M": 2.95, "X": -2.43, "Y": -0.51, "H": 0.08}, "other_bonds_changed": {"made": {"Si(M)–H(H)": 1}}, "gap_at_Γ_eV": {"r²SCAN+rVV10": 4.21, "PBE0-D3(BJ)": 5.72}}, "products": {"distances_Å": {"M–X": 3.21, "M–Y": 1.44, "Y–H": 3.19, "X–H": 1.11}, "Bader_charges": {"M": 2.91, "X": -2.13, "Y": -0.69, "H": 0.03}, "Y's_neighbours_Å": "Si 1.44", "gap_at_Γ_eV": {"r²SCAN+rVV10": 4.27, "PBE0-D3(BJ)": 5.96}}, "atoms_about_M_at_the_top_Å": "Si(M) 0.00 0.00 0.00; H(Y) -0.81 -1.34 -0.38; H(H) -0.32 -1.00 -1.25; O 0.77 1.47 -0.23; N 1.10 -1.04 0.98; C -1.84 0.55 0.27; C(X) 0.64 -0.53 -2.12; O -1.18 -1.34 2.22; Si -0.05 2.68 -1.02; Si -2.43 -1.00 1.19; Si -2.47 0.71 -1.47; Si 2.65 -1.36 0.22; Si 0.34 -1.89 2.31; N 3.09 0.11 -0.55; C -1.21 1.81 -2.29; Si 2.41 0.19 -2.11; Si 1.08 -2.35 -2.05; Si -0.31 0.53 -3.36; O -0.07 -3.18 -1.27; O 2.36 -2.41 -1.02; N -2.77 -0.83 -2.24; C -2.78 -2.69 -0.13; Si -1.36 -3.87 -0.64; O 3.12 -0.80 -3.19; O 0.68 1.19 -4.47; O 1.16 -3.03 -3.50", "rates": {"25 °C": {"log10_prefactor_per_s": 13.1, "log10_rate_once_there_per_s": -19.4, "log10_rate_at_1_bar_per_s": -42.0, "its_range_over_the_methods": [-43.6, -40.8], "free_energy_of_reaction_eV": 1.76}, "400 °C": {"log10_prefactor_per_s": 12.8, "log10_rate_once_there_per_s": -1.6, "log10_rate_at_1_bar_per_s": -15.1, "its_range_over_the_methods": [-15.8, -14.6], "free_energy_of_reaction_eV": 2.28}, "900 °C": {"log10_prefactor_per_s": 12.6, "log10_rate_once_there_per_s": 4.3, "log10_rate_at_1_bar_per_s": -6.0, "its_range_over_the_methods": [-6.4, -5.7], "free_energy_of_reaction_eV": 3.0}}}}, {"cell": 3, "atoms_M_and_X": [27, 108], "chosen_for": "a low top", "outcome": "The path has one saddle.", "over_the_free_gas_and_the_bare_film_eV": {"before the top": {"r²SCAN+rVV10": -0.12, "r²SCAN": -0.02, "rev-vdW-DF2": -0.12, "PBE0-D3(BJ)": -0.16}, "top": {"r²SCAN+rVV10": 1.67, "r²SCAN": 1.77, "rev-vdW-DF2": 1.83, "PBE0-D3(BJ)": 1.62}, "products": {"r²SCAN+rVV10": -2.03, "r²SCAN": -1.96, "rev-vdW-DF2": -1.56, "PBE0-D3(BJ)": -2.27}}, "barrier_eV": {"r²SCAN+rVV10": 1.8, "r²SCAN": 1.79, "rev-vdW-DF2": 1.95, "PBE0-D3(BJ)": 1.78}, "r²SCAN+rVV10": {"zero-point_energies_to_add_eV": {"before the top": 0.08, "top": 0.12, "products": 0.28}, "top's_imaginary_wavenumber_with_the_rest_of_the_film_held_per_cm": 1257, "bare_film": {"M's_neighbours_Å": "O 1.65, O 1.68, N 1.76, C 1.98", "X's_neighbours_Å": "H 1.10, H 1.11, Si 1.98, Si 1.98", "angles_at_X_from_M_degrees": [97, 109, 140], "distances_Å": {"M–X": 1.98}, "Bader_charges": {"M": 3.04, "X": -1.33}, "gap_at_Γ_eV": {"r²SCAN+rVV10": 4.68, "PBE0-D3(BJ)": 6.46}}, "before the top": {"distances_Å": {"M–X": 1.98, "M–Y": 5.55, "Y–H": 0.75, "X–H": 5.08}, "Bader_charges": {"M": 3.04, "X": -1.33, "Y": 0.03, "H": -0.02}, "Y's_neighbours_Å": "H 0.75", "gap_at_Γ_eV": {"r²SCAN+rVV10": 4.76, "PBE0-D3(BJ)": 6.54}}, "top": {"distances_Å": {"M–X": 2.48, "M–Y": 1.72, "Y–H": 0.97, "X–H": 1.63}, "Bader_charges": {"M": 3.11, "X": -1.09, "Y": -0.36, "H": 0.03}, "other_bonds_changed": {"made": {"Si(M)–H(H)": 1}}, "gap_at_Γ_eV": {"r²SCAN+rVV10": 4.53, "PBE0-D3(BJ)": 6.11}}, "products": {"distances_Å": {"M–X": 3.45, "M–Y": 1.46, "Y–H": 2.02, "X–H": 1.09}, "Bader_charges": {"M": 3.09, "X": -0.79, "Y": -0.66, "H": 0.02}, "Y's_neighbours_Å": "Si 1.46", "gap_at_Γ_eV": {"r²SCAN+rVV10": 4.79, "PBE0-D3(BJ)": 6.58}}, "atoms_about_M_at_the_top_Å": "Si(M) 0.00 0.00 0.00; O -0.28 -1.41 -0.81; O 1.40 -0.18 0.86; H(H) -1.45 0.46 0.67; H(Y) -1.67 0.35 -0.27; N 0.44 1.26 -1.09; C(X) -1.00 0.37 2.24; H -0.15 -0.17 2.67; H -1.85 -0.33 2.32; Si 1.72 2.35 -0.66; H -1.97 -0.23 -2.99; O -3.32 1.97 1.10; Si -1.37 1.75 3.48; O -0.48 3.09 3.18; N -4.49 0.25 -1.02; O -1.22 1.08 5.00", "rates": {"25 °C": {"log10_prefactor_per_s": 11.1, "log10_rate_once_there_per_s": -19.2, "log10_rate_at_1_bar_per_s": -22.7, "its_range_over_the_methods": [-25.4, -21.8], "free_energy_of_reaction_eV": -1.46}, "400 °C": {"log10_prefactor_per_s": 11.0, "log10_rate_once_there_per_s": -2.4, "log10_rate_at_1_bar_per_s": -6.4, "its_range_over_the_methods": [-7.6, -6.0], "free_energy_of_reaction_eV": -1.0}, "900 °C": {"log10_prefactor_per_s": 10.8, "log10_rate_once_there_per_s": 3.1, "log10_rate_at_1_bar_per_s": -0.8, "its_range_over_the_methods": [-1.5, -0.6], "free_energy_of_reaction_eV": -0.38}}}}, {"cell": 3, "atoms_M_and_X": [34, 98], "chosen_for": "a low top", "outcome": "The path has one saddle.", "over_the_free_gas_and_the_bare_film_eV": {"before the top": {"r²SCAN+rVV10": -0.14, "r²SCAN": -0.05, "rev-vdW-DF2": -0.15, "PBE0-D3(BJ)": -0.16}, "top": {"r²SCAN+rVV10": 1.92, "r²SCAN": 2.0, "rev-vdW-DF2": 2.11, "PBE0-D3(BJ)": 1.79}, "products": {"r²SCAN+rVV10": -0.14, "r²SCAN": -0.1, "rev-vdW-DF2": 0.16, "PBE0-D3(BJ)": -0.33}}, "barrier_eV": {"r²SCAN+rVV10": 2.06, "r²SCAN": 2.05, "rev-vdW-DF2": 2.25, "PBE0-D3(BJ)": 1.95}, "r²SCAN+rVV10": {"zero-point_energies_to_add_eV": {"before the top": 0.04, "top": 0.19, "products": 0.3}, "top's_imaginary_wavenumber_with_the_rest_of_the_film_held_per_cm": 514, "bare_film": {"M's_neighbours_Å": "O 1.63, O 1.66, N 1.72, C 1.99", "X's_neighbours_Å": "Si 1.89, Si 1.95, Si 1.97, Si 1.99", "angles_at_X_from_M_degrees": [101, 109, 119], "distances_Å": {"M–X": 1.99}, "Bader_charges": {"M": 3.05, "X": -2.67}, "gap_at_Γ_eV": {"r²SCAN+rVV10": 4.68, "PBE0-D3(BJ)": 6.46}}, "before the top": {"distances_Å": {"M–X": 1.99, "M–Y": 4.61, "Y–H": 0.75, "X–H": 6.41}, "Bader_charges": {"M": 3.05, "X": -2.66, "Y": -0.02, "H": 0.03}, "Y's_neighbours_Å": "H 0.75", "gap_at_Γ_eV": {"r²SCAN+rVV10": 4.71, "PBE0-D3(BJ)": 6.49}}, "top": {"distances_Å": {"M–X": 2.75, "M–Y": 1.74, "Y–H": 0.83, "X–H": 1.85}, "Bader_charges": {"M": 3.12, "X": -2.58, "Y": -0.13, "H": -0.04}, "other_bonds_changed": {"made": {"Si(M)–H(H)": 1}}, "gap_at_Γ_eV": {"r²SCAN+rVV10": 4.16, "PBE0-D3(BJ)": 5.73}}, "products": {"distances_Å": {"M–X": 3.25, "M–Y": 1.46, "Y–H": 1.6, "X–H": 1.09}, "Bader_charges": {"M": 3.1, "X": -2.14, "Y": -0.66, "H": 0.05}, "Y's_neighbours_Å": "Si 1.46", "gap_at_Γ_eV": {"r²SCAN+rVV10": 4.79, "PBE0-D3(BJ)": 6.57}}, "atoms_about_M_at_the_top_Å": "Si(M) 0.00 0.00 0.00; O -1.47 -0.39 -0.48; O -0.08 0.37 1.56; N 1.31 -1.02 -0.14; H(H) 0.65 1.42 -0.66; H(Y) 0.94 1.47 0.12; H 1.19 -1.93 -0.59; C(X) 0.00 1.35 -2.39; Si 2.90 -0.37 -0.36; O -0.69 3.09 -0.58; O 3.15 1.01 0.45; Si -1.37 2.46 -1.93; Si -0.46 0.08 -3.64; Si 1.63 2.28 -2.69; O 2.56 2.67 -1.33; C 0.89 -1.18 -3.72; Si 3.61 2.51 -0.04; N 2.49 1.34 -3.86; N -1.64 3.76 -3.06; O -0.83 0.82 -5.09; N 1.26 3.81 -3.39", "rates": {"25 °C": {"log10_prefactor_per_s": 8.7, "log10_rate_once_there_per_s": -26.2, "log10_rate_at_1_bar_per_s": -28.1, "its_range_over_the_methods": [-31.2, -25.8], "free_energy_of_reaction_eV": 0.47}, "400 °C": {"log10_prefactor_per_s": 9.3, "log10_rate_once_there_per_s": -6.2, "log10_rate_at_1_bar_per_s": -8.9, "its_range_over_the_methods": [-10.3, -7.9], "free_energy_of_reaction_eV": 1.0}, "900 °C": {"log10_prefactor_per_s": 9.3, "log10_rate_once_there_per_s": 0.4, "log10_rate_at_1_bar_per_s": -2.4, "its_range_over_the_methods": [-3.2, -1.8], "free_energy_of_reaction_eV": 1.71}}}}, {"cell": 3, "atoms_M_and_X": [36, 108], "chosen_for": "low products", "outcome": "The path has one saddle.", "over_the_free_gas_and_the_bare_film_eV": {"before the top": {"r²SCAN+rVV10": -0.13, "r²SCAN": -0.05, "rev-vdW-DF2": -0.17, "PBE0-D3(BJ)": -0.16}, "top": {"r²SCAN+rVV10": 1.99, "r²SCAN": 2.08, "rev-vdW-DF2": 2.15, "PBE0-D3(BJ)": 1.95}, "products": {"r²SCAN+rVV10": -2.11, "r²SCAN": -2.05, "rev-vdW-DF2": -1.68, "PBE0-D3(BJ)": -2.35}}, "barrier_eV": {"r²SCAN+rVV10": 2.12, "r²SCAN": 2.13, "rev-vdW-DF2": 2.31, "PBE0-D3(BJ)": 2.12}, "r²SCAN+rVV10": {"zero-point_energies_to_add_eV": {"before the top": 0.03, "top": 0.13, "products": 0.27}, "top's_imaginary_wavenumber_with_the_rest_of_the_film_held_per_cm": 1313, "bare_film": {"M's_neighbours_Å": "O 1.64, O 1.66, O 1.67, C 1.98", "X's_neighbours_Å": "H 1.10, H 1.11, Si 1.98, Si 1.98", "angles_at_X_from_M_degrees": [101, 102, 140], "distances_Å": {"M–X": 1.98}, "Bader_charges": {"M": 3.09, "X": -1.33}, "gap_at_Γ_eV": {"r²SCAN+rVV10": 4.68, "PBE0-D3(BJ)": 6.46}}, "before the top": {"distances_Å": {"M–X": 1.98, "M–Y": 5.4, "Y–H": 0.75, "X–H": 3.72}, "Bader_charges": {"M": 3.09, "X": -1.31, "Y": 0.01, "H": -0.01}, "Y's_neighbours_Å": "H 0.75", "gap_at_Γ_eV": {"r²SCAN+rVV10": 4.71, "PBE0-D3(BJ)": 6.5}}, "top": {"distances_Å": {"M–X": 2.44, "M–Y": 1.69, "Y–H": 0.98, "X–H": 1.56}, "Bader_charges": {"M": 3.13, "X": -1.15, "Y": -0.39, "H": 0.07}, "other_bonds_changed": {"made": {"Si(M)–H(H)": 1}}, "gap_at_Γ_eV": {"r²SCAN+rVV10": 4.43, "PBE0-D3(BJ)": 6.02}}, "products": {"distances_Å": {"M–X": 4.11, "M–Y": 1.46, "Y–H": 1.88, "X–H": 1.09}, "Bader_charges": {"M": 3.11, "X": -0.73, "Y": -0.65, "H": 0.04}, "Y's_neighbours_Å": "Si 1.46", "gap_at_Γ_eV": {"r²SCAN+rVV10": 4.8, "PBE0-D3(BJ)": 6.58}}, "atoms_about_M_at_the_top_Å": "Si(M) 0.00 0.00 0.00; O -1.58 0.43 -0.10; O 0.01 -0.84 1.43; O 0.49 1.56 -0.25; H(H) 1.09 -0.82 -0.94; H(Y) 1.62 -0.44 -0.20; C(X) 0.08 -1.52 -1.90; H -0.92 -1.28 -2.24; H 0.03 -2.48 -1.35; O 2.22 1.51 1.54; O -2.17 0.29 -2.52; N 3.30 -0.95 1.54; Si 1.25 -1.85 -3.36; O 2.68 -2.05 -2.57", "rates": {"25 °C": {"log10_prefactor_per_s": 9.3, "log10_rate_once_there_per_s": -26.6, "log10_rate_at_1_bar_per_s": -28.1, "its_range_over_the_methods": [-30.7, -27.5], "free_energy_of_reaction_eV": -1.57}, "400 °C": {"log10_prefactor_per_s": 9.3, "log10_rate_once_there_per_s": -6.5, "log10_rate_at_1_bar_per_s": -8.7, "its_range_over_the_methods": [-9.8, -8.4], "free_energy_of_reaction_eV": -1.13}, "900 °C": {"log10_prefactor_per_s": 9.2, "log10_rate_once_there_per_s": 0.1, "log10_rate_at_1_bar_per_s": -2.1, "its_range_over_the_methods": [-2.7, -1.9], "free_energy_of_reaction_eV": -0.53}}}}], "run_times": ["r²SCAN+rVV10 relaxation of the film alone, in VASP, 3 runs (122 atoms): 182 to 243 s each on 16 vCPUs (AMD EPYC, Intel Xeon).", "a search for the reaction's paths with the learned potential PET-MAD and D3(BJ), 3 runs (124 atoms): 2,262 to 6,934 s each on 8 vCPUs (AMD EPYC, Intel Xeon).", "r²SCAN+rVV10 search for the saddle and its two sides, in VASP, with the learned potential PET-MAD choosing the steps, 6 runs (124 atoms): 1,718 to 4,515 s each on 16 vCPUs (AMD EPYC, Intel Xeon).", "r²SCAN+rVV10 relaxation of the products, in VASP, with the learned potential PET-MAD choosing the steps, 6 runs (124 atoms): 187 to 676 s each on 16 vCPUs (AMD EPYC, Intel Xeon).", "r²SCAN+rVV10 relaxation of the film once the gas is taken out, in VASP, with the learned potential PET-MAD choosing the steps, 6 runs (122 atoms): 203 to 326 s each on 16 vCPUs (AMD EPYC, Intel Xeon).", "a search for the molecule's other poses with the learned potential PET-MAD and D3(BJ), 6 runs (124 atoms): 59 to 89 s each on 4 vCPUs (AMD EPYC, Intel Xeon).", "single points in r²SCAN+rVV10, then rev-vdW-DF2, then r²SCAN, then PBE0-D3(BJ), in VASP, 22 runs (2 to 124 atoms): 162 to 1,822 s each on 16 vCPUs (AMD EPYC, Intel Xeon).", "r²SCAN+rVV10 vibrations of the reacting atoms, by finite differences, in VASP, 24 runs (122 to 124 atoms): 924 to 2,467 s each on 16 vCPUs (AMD EPYC, Intel Xeon).", "r²SCAN+rVV10 single points with no spin, opposed spins and as a triplet, in VASP, 12 runs (124 atoms): 402 to 1,238 s each on 16 vCPUs (AMD EPYC, Intel Xeon).", "r²SCAN+rVV10 relaxation of the intact molecule, in VASP, with the learned potential PET-MAD choosing the steps (124 atoms): 122 s on 16 vCPUs (AMD EPYC).", "r²SCAN+rVV10 relaxation and vibrations of the free gas, in VASP (2 atoms): 198 s on 16 vCPUs (AMD EPYC)."]}